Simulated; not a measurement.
{"film": "amorphous Ga–Zn oxide (Ga:Zn = 1:1)", "defect": "an oxygen vacancy", "method": "Plane-wave PAW DFT in VASP 6.6.1, with the potentials In_d, Ga_d_GW, Zn, O and H, at 450 eV, in a periodic amorphous cell of about 72 metal atoms, made self-consistent at the one k-point (¼, ¼, ¼). Each run begins with a rough one in PBEsol, which in a charged cell gives a BRMIX warning, as it starts from neutral atoms. Every run is a single point at a structure that r²SCAN relaxed in our DFT code, in a cell that a learned potential had quenched. A defect's structure is a minimum from a search about one site. It needn't be the lowest there, nor its charge the stable one. The cell has one defect for about 100 O, and a uniform background cancels any charge. Its O are matched to the perfect film's by the least movement, which also names any vacant site, and a distance from the defect is from the nearest of that site and its H. r²SCAN and LAK are meta-GGAs, and HSE06 is a screened hybrid. A shift is a core electron's binding energy, as XPS sees it, less its element's mean in the perfect cell. An initial-state shift has no hole, and is that of the depth of r²SCAN's 1s level, for the metals too. A shift with the hole comes from the cost in total energy of taking an electron from one atom's O 1s, In 3d, Ga 2p or Zn 2p shell and out of the cell, while the valence electrons relax, without spin, and the atoms and the other core electrons are held. That cost less the 1s level's depth is set against its mean over eight O, or two atoms of that metal, drawn at random from the perfect cell, and the difference is added to the initial-state shift. A defect's cell is aligned with the perfect one on the levels of the half of the atoms that lie furthest from the defect. The atoms described are any hydroxyl's O, the nearest metal to any H on metal and, where electrons are trapped, the nearby metal or pair of metals whose spheres gain most s electrons in r²SCAN. Beside an H, those must also match the metals that hold the electrons in our DFT code. If that leaves no O or no metal, the most changed one is added, which is that within 4 Å whose 1s level the defect moves most, up or down. In, Ga and Zn count as bonded to O within 2.65, 2.35 and 2.5 Å, and to H within 2.45, 2.2 and 2.25, and H to O within 1.3.", "film's_making": "The film is modelled by 8 cubic, periodic and stoichiometric cells of 162 atoms, with no surface and no hydrogen of their own. A learned potential cooled each from a melt, at 10 K/ps from 1,900 to 700 K, at no pressure. r²SCAN relaxed the cells to zero pressure, though a cube keeps a shear stress of about 1 GPa, and aged them: it put a vacancy (neutral, and +2) or a proton at each O, or a hydride beside each metal atom, relaxed, undid that and relaxed again, and kept any form that was over 0.04 eV lower with no O–O or metal–metal bond. A wider search can still find lower ones. A sputtered or ALD film isn't made so, and its structure may differ.", "known_errors": "An initial-state shift can have the wrong sign beside a defect: in our first 450 or so defects, r²SCAN's hole added 0.4 to 1.0 eV at a hydroxyl, and took 0.3 to 1.0 eV from a metal with trapped electrons, 0.2 ± 0.1 from a hydride's metal and 0.1 ± 0.2 from an O beside a vacancy. Beside a charged defect that was alone, with no free carriers, the shifts would be roughly 0.2 eV higher for each positive charge and lower for each negative one, which can be 100% of them, and that isn't added. The few drawn atoms leave the zero of the shifts with a hole unsure by about 0.04 eV, or 8% of a shift of 0.5 eV. In five defects' cells, a cutoff of 600 eV or four k-points moved r²SCAN's shifts by at most 0.01 eV, or 2% of their mean size. Between gases, such shifts were within about 5% of those of PySCF with all electrons, though each metal had only two or three gases. No larger cell was tried, and no second code has repeated a film.", "lab_check": "Against hydroxyls' measured O 1s shifts in eight crystalline hydroxides and oxyhydroxides, r²SCAN's were 14% (0.16 eV) off on average, mostly too small, which passes our bar of 25%. LAK's and HSE06's were 12% off. In amorphous InGaZnO₄, ZnGa₂O₄ and ZnAl₂O₄, seven separations of O 1s from a metal's line, less the same in that metal's own oxide, were 92% (0.23 eV) off in r²SCAN, which misses that bar, though the sources themselves scatter by 0.1 to 0.3 eV. The shifts of metal–metal bonds in GaSe and InSe had the right sign and were 33% too small, but are too few for a test. No shift at a vacancy or a hydride was checked.", "series": "XPS shifts: oxygen vacancies in amorphous Ga–Zn oxide (Ga:Zn = 1:1)", "cell": {"name": "cell 6, site 89, from a later search", "atoms_with_no_defect": "Ga36 Zn36 O90", "side_Å": 12.66, "film's_density_g/cm³": 5.17}, "charge": "+2", "metals_about_the_vacant_site_in_the_perfect_film": "Ga2Zn", "atoms_within_4_Å_of_the_defect_or_described_below,_by_their_numbers_in_this_cell,_xyz_in_Å": "the vacant site: 0.00 0.00 0.00; O 103: -0.22 0.92 -1.22; Ga 15: 0.28 -0.85 -1.48; O 129: 1.33 -1.35 0.12; Ga 22: 0.06 1.95 0.38; O 124: 1.00 0.84 1.58; Zn 67: 0.33 -0.97 2.04; Ga 3: 2.49 0.12 0.61; O 100: -1.26 -1.84 -1.41; Ga 6: -2.37 -1.35 -0.05; O 114: -1.45 -1.71 1.62; O 128: -2.81 0.48 -0.01; O 96: 2.80 1.00 -0.92; O 147: -1.28 2.38 1.57; Ga 29: 0.36 2.34 -2.39; O 113: 1.22 -0.93 -3.05; O 83: 0.50 3.34 -0.75; Ga 13: -2.93 1.45 1.55; Ga 34: 2.15 -3.09 0.15; Zn 45: -3.39 1.34 -1.63", "atoms": [{"line": "O 1s of atom 129", "is": "the most changed O within 4 Å", "neighbours_(and_how_many_O_each_metal_has)": "Ga at 1.93 Å (4 O), Ga at 1.94 Å (4 O), Ga at 1.97 Å (4 O), Zn at 2.20 Å (4 O)", "from_the_defect_Å": 1.89, "in_the_perfect_film": "Ga at 1.83 Å (4 O), Ga at 1.84 Å (4 O), Zn at 1.95 Å (4 O), Zn at 2.33 Å (5 O)", "moved_from_there_Å": 1.29, "initial-state_shift_in_r²SCAN_eV": 1.17, "of_which_the_change_from_the_perfect_film_eV": 1.1, "shift_with_the_hole_eV": {"r²SCAN": 1.06, "LAK": 1.08, "HSE06": 1.12}}, {"line": "Zn 2p of atom 67", "is": "the most changed metal within 4 Å", "neighbours": "O at 1.89, 1.98, 1.99 and 2.20 Å; nearest metal Ga at 2.82 Å", "from_the_defect_Å": 2.29, "in_the_perfect_film": "O at 1.95, 1.97, 2.03 and 2.11 Å; nearest metal Ga at 2.87 Å", "moved_from_there_Å": 0.23, "initial-state_shift_in_r²SCAN_eV": 1.04, "of_which_the_change_from_the_perfect_film_eV": 0.63, "shift_with_the_hole_eV": {"r²SCAN": 0.96, "LAK": 0.99, "HSE06": 0.99}}], "other_atoms_within_4_Å": {"columns": "the atom (and its neighbours), its distance from the defect in Å, its initial-state shift in r²SCAN, and the change in that from the perfect film, in eV", "rows": ["O 103 (Ga3, was Ga2Zn) 1.54 0.63 0.70", "Ga 15 (4 O) 1.73 0.58 0.59", "Ga 22 (4 O) 1.98 0.74 0.52", "O 124 (Ga2Zn2, was Ga2Zn) 2.05 0.91 0.69", "Ga 3 (4 O) 2.57 0.16 0.44", "O 100 (Ga2Zn) 2.64 0.46 0.30", "Ga 6 (4 O) 2.73 0.32 0.18", "O 114 (Ga2Zn2) 2.76 1.28 0.22", "O 128 (Ga2Zn) 2.85 0.73 0.31", "O 96 (GaZn2) 3.11 -0.19 -0.12", "O 147 (Ga3) 3.13 0.63 0.13", "Ga 29 (4 O) 3.36 0.46 0.49", "O 113 (GaZn3) 3.42 0.40 0.04", "O 83 (Ga2Zn) 3.46 0.20 0.03", "Ga 13 (4 O) 3.62 0.29 0.07", "Ga 34 (4 O) 3.77 0.28 0.41", "Zn 45 (3 O, was 4 O) 3.99 0.64 0.46"]}, "initial-state_shifts_in_r²SCAN_of_the_cell's_89_O": {"mean_change_from_the_perfect_film_of_the_10_within_4_Å_eV": 0.34, "greatest_eV": {"here": 1.28, "at_the_same_sites_in_the_perfect_film": 1.06}, "number_over_+0.8_eV": {"here": 3, "at_the_same_sites_in_the_perfect_film": 1}}, "rough_addition_to_the_shifts_beside_the_defect_if_it_were_alone,_with_no_background_or_free_carriers,_as_a_point_charge_in_the_film's_calculated_static_permittivity_eV": 0.49, "mean_seconds_for_one_hole_on_16_vCPUs,_with_the_last_two_starting_from_r²SCAN's_orbitals": {"the start in PBEsol": 232, "r²SCAN": 274, "LAK": 258, "HSE06": 2168}, "run_times": ["r²SCAN ground state, with core levels and field gradients, in VASP, 2 runs (161 to 162 atoms): 423 to 529 s each on 16 vCPUs (AMD EPYC, Intel Xeon).", "single points with a core hole in r²SCAN, then LAK, then HSE06, in VASP, 2 runs (161 atoms): 2,720 to 3,150 s each on 16 vCPUs (AMD EPYC, Intel Xeon).", "LAK ground state, with core levels and field gradients, in VASP (161 atoms): 1,353 s on 16 vCPUs (AMD EPYC).", "HSE06 ground state, with core levels and field gradients, in VASP (161 atoms): 2,857 s on 16 vCPUs (AMD EPYC)."]}